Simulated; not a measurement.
{"formula": "Mn2GaCr3O8", "space_group": "R-3m", "property": "magnetic ordering temperature, exchange couplings and magnons", "method": {"name": "r²SCAN+U (U = 1.7 eV on Mn and 1 eV on Cr) fit to collinear orders' energies, with a classical Monte Carlo", "program": "The DFT code and UppASD 6.0.2", "known_error": "On oxides and fluorides with a U it was mostly too low, and came within a quarter of the measured ordering temperature for 7 of 9 in our first test but only 1 of 11 in a second, where it gave 0.1 to 2 times the measured one, and it was far too high for a ferromagnetic iodide."}, "notes": ["The couplings are from the energies of collinear orders, with the relaxed crystal held. 25 runs were made, in cells of up to 28 atoms. The k-meshes have 32 to 64 points.", "The Curie–Weiss temperature is much rougher than an ordering temperature, and can have the wrong sign where couplings compete.", "A coupling's neighbours are the number of such pairs that an atom of its first site has, on average.", "With a U the couplings and magnons may still be too strong. Classical spins order too low, which can hide that in the temperature.", "The remaining notes are on the crystal's structure and ground state.", "In our tests on oxides, the gap in r²SCAN with a U missed measured ones by 0.5 eV on average, and was about as often too wide as too narrow.", "r²SCAN+U can choose the wrong magnetic order, or give one to a crystal that really has none."], "caution": "Some of these results are doubtful; see the notes after them.", "values": {"curie_temperature_K": 25, "mean_field_temperature_K": 50, "curie_weiss_temperature_K": -136, "model_keeps_the_order": true, "magnon_bandwidth_meV": null, "mean_spins_with_what_they_induce_μB": {"Mn": 5.0, "Cr": 3.0}, "chief_couplings": [{"pair": "Cr–Cr", "distance_Å": 2.99, "neighbours": 4, "spins": "parallel", "J_meV": -0.6}, {"pair": "Cr–Cr", "distance_Å": 5.16, "neighbours": 4, "spins": "parallel", "J_meV": -0.29}, {"pair": "Cr–Cr", "distance_Å": 5.19, "neighbours": 4, "spins": "parallel", "J_meV": 0.16}, {"pair": "Cr–Cr", "distance_Å": 5.97, "neighbours": 2, "spins": "parallel", "J_meV": -0.59}, {"pair": "Cr–Cr", "distance_Å": 5.99, "neighbours": 4, "spins": "parallel", "J_meV": -0.37}, {"pair": "Cr–Cr", "distance_Å": 5.99, "neighbours": 2, "spins": "parallel", "J_meV": 0.34}, {"pair": "Mn–Cr", "distance_Å": 3.5, "neighbours": 3, "spins": "opposed", "J_meV": -3.9}, {"pair": "Mn–Cr", "distance_Å": 3.5, "neighbours": 6, "spins": "opposed", "J_meV": -2.69}, {"pair": "Mn–Cr", "distance_Å": 5.49, "neighbours": 3, "spins": "opposed", "J_meV": -0.21}, {"pair": "Mn–Mn", "distance_Å": 3.63, "neighbours": 1, "spins": "parallel", "J_meV": -3.46}, {"pair": "Mn–Mn", "distance_Å": 3.67, "neighbours": 3, "spins": "parallel", "J_meV": -3.81}, {"pair": "Mn–Mn", "distance_Å": 5.99, "neighbours": 6, "spins": "parallel", "J_meV": -0.43}]}, "structure": {"cell": {"a": 5.988, "c": 14.586}, "sites": [["Mn", "6c", 0, 0, 0.3755], ["Ga", "3a", 0, 0, 0], ["Cr", "9d", 0.5, 0, 0.5], ["O", "6c", 0, 0, 0.2358], ["O", "18h", 0.1475, 0.8525, 0.0877]], "relaxed_in": "r²SCAN+U (U = 1.7 eV on Mn and 1 eV on Cr)", "starting_structure": "a guess, made by putting other elements into another crystal's structure, and relaxing or resizing it with learned potentials"}, "ground_state": {"method": "r²SCAN+U", "program": "dft", "energy_above_hull_meV_per_atom": 1, "magnetic_order": "ferrimagnetic"}, "notes_on_the_results": {"notes": ["They are fitted to E = −Σ J e·e over pairs of unit vectors, so a positive J favours parallel spins. There are 16 couplings, out to 6.0 Å, which take in those of longer bonds. Of the couplings, 4 are too small to tell from none, and taken as none. The fit misses the energies by 0.08 meV per spin, where those energies span 23 meV per spin.", "All of one atom's couplings add up to: Mn +11.0, Cr +14.0 meV. In such a sum each counts as positive where it favours this order. In the model, parallel spins lie 23 meV per spin above this order, with the structure held.", "Cooled in UppASD, the model ends in a spiral or canted state, 0.01 meV per spin below this order. That gain is only 0.2% of the cooled state's energy. In that state the Mn–Cr pairs at 3.50 Å that are opposed in this order have a mean cosine of −0.95, and the Mn–Mn pairs at 3.67 Å that are parallel in this order have a mean cosine of +0.83. That is so near to this order that it counts as the same.", "Couplings that oppose this order cancel 46% of those that favour it. The Monte Carlo's figure is sensitive to errors in that share. In a ferrimagnet the Curie–Weiss temperature describes only the susceptibility far above the transition, and says little about the transition itself.", "Since this order isn't stable in the model, it has no magnons.", "With the same couplings, quantum spins that all had one S would have mean-field and Curie–Weiss temperatures (S + 1)/S times as large as these classical ones. But the model's moments differ in size, and if the real spins do too, no such factor holds.", "The remaining notes are on the crystal's structure and ground state.", "In rougher runs, whose k-points may differ, another magnetic order has nearly the lowest one's energy, and a gap in r²SCAN+U that is about 0.3 eV wider."]}, "run_times": {"this_property": ["r²SCAN+U single point, 10 runs (spin-polarised): from 11 s to 20 s (both of those: 14 atoms, 4×4×4 k-mesh) on 4 vCPUs (AMD EPYC), summing to 2.6 min.", "r²SCAN+U single point, 15 runs (28 atoms, spin-polarised): from 12 s to 29 s (both of those: 36 k-points) on 16 vCPUs, summing to 4.5 min.", "UppASD, classical Heisenberg Monte Carlo temperature scan with the model's ground state (5 spins and 64 couplings per cell, supercells of some thousands of spins): 46 s on 16 vCPUs (AMD EPYC).", "Together these used 95 vCPU-minutes."]}}